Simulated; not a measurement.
{"formula": "Ca(OH)2", "space_group": "P-3m1", "property": "relaxed structure and formation energy", "method": {"name": "r²SCAN+rVV10", "program": "dft", "known_error": "On layered crystals in our tests, it missed measured formation enthalpies by 0.08 eV per atom and volumes by 1.9% on average. Its competing phases and elements may have used any of our builds. Put on one zero, their energies agreed within 0.13 meV per atom in nine of ten, but about one magnetic run in fifty ended in another state."}, "notes": ["A learned potential took the relaxation's first steps, and DFT finished it. No distortion of lower symmetry was looked for, except any that an order of spins or orbitals brings, so the crystal may be unstable against one.", "The hull is built from a list of measured and predicted phases of these elements, in the same method. Most of those were relaxed by a learned potential and then loosely by DFT, which in a few left the potential's cell as it was.", "The formation energy leaves out zero-point energy, which matters with so much hydrogen.", "The formation energy is relative to fcc Ca, O₂ molecules and H₂ molecules.", "The gap in r²SCAN+rVV10 is typically 20 to 30% too narrow, by our tests."], "values": {"formation_energy_eV_per_atom": -2.052, "energy_above_hull_meV_per_atom": 0, "cohesive_energy_eV_per_atom": 4.57, "band_gap_eV": 4.91, "gap_is_direct": true, "least_direct_gap_eV": 4.91, "density_g_per_cm3": 2.34, "volume_Å3_per_atom": 10.5, "magnetic_order": "none", "dimensions_of_bonding": 2, "is_polar": false, "nearest_neighbours_Å": {"O–H": 0.96, "Ca–O": 2.36}, "neighbours": {"Ca": "6 O at 2.36 Å [CaO₆ octahedron, angles 82 to 98°]", "O": "1 H at 0.96 Å and 3 Ca at 2.36 Å", "H": "1 O at 0.96 Å, facing 3 O at 2.55 Å (O–H···O 126°)"}, "shortest_distances_of_other_pairs_Å": {"Ca–Ca": 3.57}, "lowest_mixture_of_other_formulas": [{"formula": "Ca3O(OH)4", "space_group": "P-3m1", "share_of_atoms": 0.6, "formation_energy_eV_per_atom": -2.236, "structure_is_by_analogy": true}, {"formula": "Ca(OH)2·H2O", "space_group": "Pmc2_1", "share_of_atoms": 0.4, "formation_energy_eV_per_atom": -1.676, "structure_is_by_analogy": true}], "energy_above_that_mixture_meV_per_atom": -40}, "measured": ["Measured at an unlisted temperature: a = 3.589 Å and c = 4.911 Å (Acta Crystallographica B 49, 812, 1993; COD 1001769). The relaxed volume is 4.2% smaller. In the measured cell, the relaxed fractional coordinates put every atom within 0.07 Å of its measured place.", "The measured enthalpy of formation is −2.044 eV per atom, at 298 K, taken here to be of the form with space group P-3m1 (quoted on the web site sci.rmutp.ac.th).", "The measured bulk modulus is 32.2 GPa, a Hill average, with a Reuss bound of 27.0 GPa, at room temperature, from elastic constants by Brillouin spectroscopy, on a single crystal (Breuer et al., 2020).", "The measured isotropic shear modulus is 21.2 GPa, a Hill average, with a Reuss bound of 17.7 GPa, at room temperature, from elastic constants by Brillouin spectroscopy, on a single crystal (Breuer et al., 2020).", "The measured isotropic Young's modulus is 52.2 GPa, a Hill average, with a Reuss bound of 43.6 GPa, at room temperature, from elastic constants by Brillouin spectroscopy, on a single crystal (Breuer et al., 2020).", "The measured isotropic Poisson's ratio is 0.23, at room temperature, from elastic constants by Brillouin spectroscopy, on a single crystal (Breuer et al., 2020).", "The measured longitudinal speed of sound is 5.2 km/s, from the Hill averages of the moduli, at room temperature, from elastic constants by Brillouin spectroscopy, on a single crystal (Breuer et al., 2020).", "The measured transverse speed of sound is 3.08 km/s, from the Hill average of the shear modulus, at room temperature, from elastic constants by Brillouin spectroscopy, on a single crystal (Breuer et al., 2020).", "The measured heat capacity is 17.5 J/(K·mol of atoms), at 298 K, from a thermochemical table (quoted by the CRC Handbook of Chemistry and Physics, 2000).", "The measured standard entropy is 16.68 J/(K·mol of atoms), at 298 K, from a thermochemical table (quoted by the CRC Handbook of Chemistry and Physics, 2000).", "The measured linear thermal expansion is 52.55 × 10⁻⁶/K, along c, from 308 to 643 K (quoted by Breuer et al., 2020). Expansion usually quickens as a crystal warms, so a value that takes in higher temperatures tends to lie above the one at 300 K.", "The measured linear thermal expansion is 11.76 × 10⁻⁶/K, in the basal plane, from 308 to 643 K (quoted by Breuer et al., 2020). Expansion usually quickens as a crystal warms, so a value that takes in higher temperatures tends to lie above the one at 300 K.", "The measured thermal conductivity of the lattice is 1.94 W/(m K), along c, a value that depended on the crystal's thickness, at 298 K, from the diffusivity by laser flash (Breuer et al., 2020).", "The measured thermal conductivity of the lattice is 16.1 W/(m K), in the basal plane, at 298 K, from the diffusivity by laser flash, on a single crystal (Breuer et al., 2020).", "The measured highest infrared-active phonon that isn't an LO mode is 3645 cm⁻¹, an O–H stretch, at room temperature, by infrared spectroscopy (quoted by Mockenhaupt, thesis, 1999).", "The measured refractive index is 1.547, for visible light polarised along c (quoted by Fleischer et al., U.S. Geological Survey Bulletin 1627, 1984).", "The measured refractive index is 1.574, for visible light polarised in the basal plane (quoted by Fleischer et al., U.S. Geological Survey Bulletin 1627, 1984).", "The measured quadrupole coupling of its Ca atoms is 2.56 MHz, for ⁴³Ca, by solid-state nuclear magnetic resonance, on a powder (Widdifield et al., Physical Chemistry Chemical Physics, 2014).", "The measured isotropic chemical shift of its Ca atoms is 70.4 ppm, relative to aqueous CaCl₂, by solid-state NMR, on a powder (Widdifield et al., 2014).", "The measured span of the chemical-shift tensor of its Ca atoms is 36.5 ppm, by solid-state NMR, on a powder (Widdifield et al., 2014).", "The measured elastic constants are C₁₁ = 102.8 GPa, C₁₂ = 30.2 GPa, C₁₃ = 8.9 ± 0.5 GPa, C₃₃ = 35.4 GPa, C₄₄ = 11.4 GPa and C₆₆ = 36.3 GPa, at room temperature, by Brillouin spectroscopy, on a single crystal (Breuer et al., 2020).", "A measured enthalpy of formation is usually for about 298 K, and from the elements in their standard states. It includes zero-point motion and the heat that the compound and its elements take up from 0 K, which a calculated formation energy leaves out.", "Measured: cohesive energy 2097.9 kJ/mol, or 4.3487 eV per atom (298.15 K, enthalpy of atomisation at 298 K).", "Measured: cohesive energy 2097.9 kJ/mol (298 K, standard enthalpy of atomisation).", "Measured: cohesive energy 2097.9 kJ/mol, or 4.3487 eV per atom (298 K, standard enthalpy of atomisation).", "Measured: density 2.3 g/cm³ (portlandite).", "Measured: density 2.2415 g/cm³ (portlandite, 299 K, X-ray density).", "Measured: density 2.24 g/cm³ (293 K).", "Measured: formation enthalpy -229 kcal/mol (298 K).", "Measured: formation enthalpy -2.044 eV/atom (298.15 K, assessed experimental reference value).", "Measured: formation enthalpy -986.09 kJ/mol, or -2.044 eV/atom (single crystal, 298.15 K, solution calorimetry).", "Measured: volume 10.96 Å³/atom (diffraction).", "Measured: volume 11.04 Å³/atom (diffraction)."], "structure": {"cell": {"a": 3.568, "c": 4.761}, "sites": [["Ca", "1a", 0, 0, 0], ["O", "2d", "1/3", "2/3", 0.2403], ["H", "2d", "1/3", "2/3", 0.4426]], "relaxed_in": "r²SCAN+rVV10", "before_relaxation": {"source": "a measured one from the Crystallography Open Database", "space_group": "P-3m1", "cell": {"a": 3.589, "c": 4.911}, "sites": [["Ca", "1a", 0, 0, 0], ["O", "2d", "1/3", "2/3", 0.2341], ["H", "2d", "1/3", "2/3", 0.4285]]}}, "notes_on_the_results": {"notes": ["Through its 6 O, Ca shares edges with 6 Ca.", "The strongest bonds, judged by their lengths, form layers, and the shortest contact between those is H–H at 2.13 Å. Between atoms other than H it is O–O at 3.22 Å.", "Another structure of this formula, one built by analogy with a form of SrO₂H₂, in space group Pnma, lies 9 meV per atom above the crystal.", "The relaxed crystal is itself among the listed phases, one from the Materials Project, and the Materials Project or the COD lists a sample in its space group.", "No moments survive from a start with parallel spins.", "The band gap is direct, at Γ."]}, "run_times": {"relaxation_and_ground_state": ["r²SCAN+rVV10 single point (5 atoms, 240 k-points, spin-polarised): 7 s on 4 vCPUs (AMD EPYC).", "r²SCAN+rVV10 relaxation, 2 runs (5 atoms): 5 s (240 k-points, 8 steps) and 7 s (864 k-points, 2 steps) on 4 vCPUs (AMD EPYC).", "r²SCAN+rVV10 single point with band energies, 2 runs (5 atoms, 240 k-points): 2 s (bands at 3 k-points) and 6 s (bands at 131 k-points) on 4 vCPUs (AMD EPYC).", "Together these used 1.8 vCPU-minutes."]}}